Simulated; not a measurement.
{"formula": "Pd2CuAg3", "space_group": "P-1", "property": "orbital make-up of the electronic states", "method": {"name": "r²SCAN, with Löwdin's projections of the states", "program": "our DFT code", "known_error": "In our tests on 61 crystals, our DFT code and VASP agreed within 0.05 eV on a centre and 1 point on a share nine times in ten, but another choice of orbitals often changes a share by 10 to 60% of itself, and typically moves a centre by 0.1 eV, or by 0.3 for an early metal's d and 0.7 for a metal's p."}, "notes": ["Our DFT code projects the states on free atoms' orbitals, made orthogonal by Löwdin's method, and our own script averages over energy, so counts and shares are approximate.", "A shell's centre is the mean energy of the middle 80% of its filled states, over all its element's atoms, and its marks are the means around their 10% and 90% points. Its count includes its share of the bonds, so a formally empty shell has one too.", "Energies are from the Fermi level, and states are counted down to −12 eV. A shell may have gaps between its marks, so its centre is a mean and needn't be a level. Weight in a distant band can pull a mark far out, and the centre too.", "Densities of states are of both spins, and are converged to about 5%, except beside narrow peaks and in dips. Those at the Fermi level are averaged over about 0.1 eV, so beside a steep edge they take in its tail."], "caution": "Some of these results are doubtful; see the notes after them.", "structure": {"cell": {"a": 4.846, "b": 6.317, "c": 6.834, "alpha": 111.75, "beta": 90.56, "gamma": 105.22}, "sites": [["Pd", "2i", 0.0566, 0.3843, 0.2997], ["Pd", "2i", 0.2927, 0.6206, 0.0386], ["Cu", "2i", 0.3769, 0.3863, 0.6306], ["Ag", "2i", 0.1274, 0.1291, 0.8755], ["Ag", "2i", 0.2057, 0.8713, 0.4554], ["Ag", "2i", 0.4652, 0.1376, 0.2171]], "relaxed_in": "r²SCAN", "starting_structure": "a calculated one from the Alexandria database"}, "values": {"filled_shells": {"Pd 4d": {"electrons_per_atom": 9.5, "centre_eV": -2.28, "lower_mark_eV": -4.6, "upper_mark_eV": -0.8}, "Cu 3d": {"electrons_per_atom": 9.8, "centre_eV": -2.2, "lower_mark_eV": -3.5, "upper_mark_eV": -1.2}, "Ag 4d": {"electrons_per_atom": 9.9, "centre_eV": -4.68, "lower_mark_eV": -6.0, "upper_mark_eV": -2.7}}, "states_at_the_fermi_level_per_eV_per_atom": 0.3, "mean_states_per_eV_per_atom_in_ranges_from_the_fermi_level": {"−1.5 to 0 eV": 1.03, "−0.3 to 0 eV": 0.31, "0 to 0.3 eV": 0.28, "0 to 1.5 eV": 0.27}, "shares_at_the_fermi_level_percent": {"Pd 4d": 37, "Ag 4d": 7, "Cu 3d": 6, "the rest": 50}, "states_at_the_fermi_level_per_eV_per_atom_of_its_element": {"Pd 4d": 0.34, "Cu 3d": 0.1, "Ag 4d": 0.044}}, "ground_state": {"method": "r²SCAN", "program": "our DFT code", "energy_above_hull_meV_per_atom": 56, "magnetic_order": "none"}, "notes_on_the_results": {"notes": ["Within 1.5 eV of the Fermi level the density of states, per eV and atom and averaged over about 0.1 eV, is highest (1.76) at −1.20 eV. Within 1.5 eV of the Fermi level it is lowest (0.25) at +1.05 eV.", "The rest of the states lies in shells that aren't named, such as most elements' outer s, or in no orbital, as between the atoms. At the Fermi level it is so large that the named shells are a poor description. Most metals' empty p shells aren't projected on, so their neighbours' counts and shares take in part of that weight."]}, "run_times": {"this_property": ["Our DFT code, r²SCAN single point with density of states (12 atoms, 336 k-points, 1,848-point k-mesh for the density of states): 88 s on 16 vCPUs (AMD EPYC)."]}}